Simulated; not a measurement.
{"material": "amorphous Si₈₄Sr₁₆ oxynitride with 74% N", "nominal_atomic_percent": {"N": 42.42, "O": 14.9, "Si": 35.85, "Sr": 6.83}, "how_its_cells_were_made": "The learned potential PET-MAD-S 1.6 cooled 6 melts of about 102 atoms (starting temperature 4000 to 4300 K) at 88 to 94 K/ps, with its pressure corrected to DFT's, to 45% of their starting temperature, and then to 300 K in a few ps. VASP, in r²SCAN+rVV10 without spin, then relaxed each glass's atoms and volume at 0 K. Springs kept the hot anions from pairing. So fast a quench leaves more disorder than a real glass has, and the composition may really crystallise or unmix.", "cell": "Number 4 of 6. One cell's values scatter about the glass's.", "atoms_in_the_cell": {"N": 44, "O": 15, "Si": 37, "Sr": 7}, "structure": {"method": "A learned potential's quench, last relaxed in r²SCAN+rVV10 by our DFT code.", "cubic_cell_side_angstrom": 11.012, "positions_angstrom": {"N": [[4.53, 8.89, 0.89], [2.95, 10.87, 10.63], [10.75, 0.36, 4.83], [0.51, 6.79, 2.56], [7.0, 7.64, 1.68], [6.86, 5.43, 7.64], [0.96, 9.18, 4.0], [8.47, 10.45, 5.98], [2.4, 4.03, 9.69], [10.87, 9.04, 6.73], [4.1, 5.75, 8.95], [6.97, 7.04, 9.93], [9.39, 6.37, 8.19], [4.23, 4.48, 0.81], [4.04, 6.87, 2.17], [7.99, 8.09, 7.32], [10.68, 2.43, 3.13], [9.56, 3.18, 8.21], [0.2, 9.99, 10.58], [9.29, 6.66, 0.45], [5.99, 9.26, 5.91], [0.69, 2.41, 0.49], [4.53, 3.21, 8.08], [0.99, 0.09, 2.02], [1.99, 1.17, 4.2], [9.49, 0.61, 1.27], [5.34, 8.55, 3.72], [2.29, 7.57, 7.82], [1.83, 7.04, 5.09], [0.51, 2.73, 6.12], [1.89, 8.81, 1.34], [8.14, 0.99, 9.89], [8.3, 9.42, 10.79], [10.04, 8.8, 1.95], [0.36, 4.91, 4.61], [2.62, 4.91, 6.64], [2.72, 6.83, 10.69], [8.52, 3.2, 0.05], [9.05, 5.88, 3.11], [6.26, 3.87, 5.84], [8.87, 4.85, 5.84], [6.62, 2.81, 3.29], [10.04, 7.25, 5.31], [6.66, 0.05, 3.65]], "O": [[5.72, 10.72, 10.32], [0.2, 4.98, 7.35], [6.94, 10.28, 8.27], [1.06, 1.99, 8.73], [4.35, 6.95, 6.0], [6.77, 6.63, 5.09], [4.1, 8.81, 9.28], [2.46, 4.94, 3.03], [6.96, 2.98, 8.64], [5.04, 4.85, 3.49], [10.48, 0.6, 7.47], [4.44, 1.26, 2.52], [6.76, 1.3, 1.15], [4.18, 2.64, 4.7], [4.14, 10.92, 4.75]], "Si": [[7.83, 7.69, 0.17], [8.27, 1.55, 0.51], [5.41, 8.01, 2.08], [3.2, 7.8, 1.03], [1.6, 10.32, 0.55], [3.94, 5.21, 2.33], [6.13, 1.32, 2.68], [1.42, 5.96, 3.77], [10.97, 1.44, 1.74], [4.35, 9.86, 10.56], [5.52, 10.12, 4.46], [9.6, 4.81, 7.47], [3.65, 1.28, 3.99], [1.39, 2.77, 10.11], [9.75, 7.01, 2.02], [3.38, 4.4, 8.13], [7.34, 9.59, 6.88], [8.34, 2.65, 9.41], [5.53, 7.73, 5.23], [0.48, 1.96, 4.56], [3.39, 7.33, 9.07], [3.46, 5.23, 10.52], [9.79, 5.67, 4.62], [9.57, 7.69, 6.93], [9.78, 9.99, 0.56], [5.51, 3.51, 4.33], [7.19, 5.3, 5.97], [1.06, 4.39, 6.11], [7.32, 10.51, 9.81], [7.62, 6.76, 8.47], [0.53, 8.16, 5.32], [10.09, 10.58, 6.22], [6.0, 3.86, 7.62], [1.01, 10.83, 3.73], [2.79, 6.68, 6.46], [0.68, 8.49, 2.44], [10.86, 2.17, 7.62]], "Sr": [[1.69, 10.28, 8.39], [0.17, 7.34, 9.9], [4.84, 2.1, 10.47], [7.06, 4.97, 1.48], [8.13, 8.92, 3.74], [10.52, 4.34, 1.47], [8.32, 1.79, 4.78]]}}, "density": {"method": "The volume that VASP's r²SCAN+rVV10 gave after the learned potential's quench.", "known_error": "It was 4% from the measured density (root mean square) in 45 oxide glasses and dense films.", "g_per_cm3": 3.12}, "thermal_conductivity": {"method": "Calculated by the harmonic theory of Allen and Feldman, in r²SCAN+rVV10 without spin, by our plane-wave PAW DFT code. That relaxed the cell's atoms again at its volume, to 0.003 eV/Å, and found its force constants by perturbation theory, at 500 eV and Γ. They were interpolated to 4×4×4 wavevectors, with the long-ranged forces of the Born charges. A mode's diffusivity sums its couplings to the others by the heat flux, and we gave that sum's delta function a Gaussian's standard deviation of 1.6 meV, which is four spacings of the lower half of the modes. The modes have Bose–Einstein statistics, and the structure is frozen at every temperature. Anharmonicity, the long free paths of sound waves, any electrons' heat and a film's interfaces are left out.", "known_error": "It usually reads low, and it failed its check on films. For about 55 bulk oxide glasses at room temperature, it gave a median 0.8 of the measured value, and 0.65 to 1.1 for eight in ten. About a quarter of those were measured as diffusivities, which we multiplied by our own heat capacities. For 19 oxide and nitride films the median was 0.8 too, but that range was 0.5 to 1.6, and it predicted the changes between one laboratory's films no better than assuming none. In–Zn and In–Ga–Zn oxides read 0.45 to 0.75, and no oxide of Hf or Zr could be checked. Other temperatures are nearly unchecked, and the cold values can be much lower still, as Si₃N₄'s was at 100 K.", "at_300_k_w_per_m_k": 0.973, "along_x_y_and_z_at_300_k_w_per_m_k": [0.953, 0.943, 1.02], "by_temperature_w_per_m_k": {"100 K": 0.391, "150 K": 0.604, "200 K": 0.764, "250 K": 0.883, "300 K": 0.973, "400 K": 1.1, "500 K": 1.17, "600 K": 1.22}}, "dielectric_response": {"method": "Perturbation theory in r²SCAN+rVV10 by our DFT code, on a shifted 2×2×2 mesh, with the ions' part from the harmonic modes at Γ. One soft mode can dominate that part in a cell.", "known_error": "These weren't themselves checked against measurements. In 356 oxide cells both constants were a median 2% above those of a method in VASP, whose static constant erred by about 25% against measured oxides. That one was 1.6 to 1.8 times too high for five of nine films with much La or Zr, and only 0.4 to 0.6 of the four highest measured constants, those of Nb₂O₅, SrTa₂O₆, LaLuO₃ and a bismuth borate.", "electronic_dielectric_constant": 3.54, "static_dielectric_constant": 8.71, "mean_born_charges_e": {"N": -2.32, "O": -2.0, "Si": 3.1, "Sr": 2.46}}, "run_times": ["r²SCAN+rVV10 relaxation, perturbation theory with a field and Allen–Feldman sums in our DFT code (103 atoms): 460 s on 16 vCPUs (AMD EPYC)."]}